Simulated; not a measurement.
{"fragment": "Ta((CH3)3CN)(N(CH3)2)3", "formula": "TaC10H27N4", "face": "Al₃Ta(110)", "about": "Part of a network of reactions for the thermal atomic layer deposition of Al3Ta on itself. The slab was cut from the crystal at rev-vdW-DF2's lattice (a = 3.846, c = 8.550 Å), and is 8.1 Å thick, with its lowest 57% of atoms held and Al outermost. In rev-vdW-DF2 it had the lowest surface energy of 23 endings of 9 low-index faces that aren't polar, each in its smallest cell, at chemical potentials midway between those of the film's equilibria with its two neighbouring solids. In rev-vdW-DF2's tests of this slab with Cl, CO and an adatom, a finer k-mesh than the energies' moved an energy of adsorption by up to 0.01 eV (0.7%), a wider cell (where the site was the same) by 0.01 eV (0.6%), and more held layers by 0.04 eV (2.3%), where the percentages are of those energies' mean size.", "method": "Plane-wave PAW DFT. rev-vdW-DF2 made the structures and vibrations, from starts that learned potentials proposed, and r²SCAN+rVV10, optB88-vdW and RPBE are single points on those structures. optB88-vdW is close kin to rev-vdW-DF2, so their agreement shows little, and RPBE has no dispersion, so it binds large fragments too weakly. A star marks what is adsorbed. Each fragment is alone in its cell on a clean face, where a film that grows is crowded and rough. Energies are electronic, with no zero-point energy unless they say so. The slab is Al88Ta24, with its lowest 64 atoms held, in a cell of 1.86 nm² by 27.5 Å, with a dipole correction. Its k-mesh is 2×2 shifted for structures and 3×3 shifted for energies, which are extrapolated from a Gaussian smearing of 0.2 eV. Each energy had a search for lower electronic states. rev-vdW-DF2's also tested for a magnet, and the other methods have spin only where it found one. Free molecules and solids were relaxed in rev-vdW-DF2 too, in cells and meshes of their own, and each method has one cutoff for them and the slab. Atoms count as bonded within 1.22 times the sum of their covalent radii plus 0.1 Å, and hollows of different stacking aren't told apart. Wavenumbers are with the slab held still, so by the reduced mass the stretch of a bond to one of its atoms is too low, by up to about half where that atom is much the lighter.", "search": "The learned potential PET-MAD relaxed 112 starts, which were made by bringing the free molecule down onto the face, and as that could put its centre on the slab, 72 more that were docked. It then tried 96 changes to the lowest. Another learned potential relaxed 144 more starts. DFT relaxed 2 of the proposed structures.", "known_errors": ["Against 9 binding energies of H, O and small molecules on Ru, Rh and Ir, derived from measurements, the mean absolute error was 0.33 eV (29% of the mean size) in rev-vdW-DF2, 0.49 (43%) in r²SCAN+rVV10, 0.33 (29%) in optB88-vdW and 0.29 (25%) in RPBE. In rev-vdW-DF2, all of them were too strong. RPBE's error is mostly that of NH₃ and two alkanes, which it binds too weakly or not at all. In rev-vdW-DF2, 7 differences between them of over 0.2 eV (0.61 on average) were 25% off, and 100% had the right sign. So rev-vdW-DF2 missed our pass mark (0.2 eV and 25%, with differences under 50% off and 85% right in sign). Trends between faces are barely tested. No measured case had a halogen, a precursor or a large ligand, or was on Mo or a compound.", "In all 26 whole reactions that were checked against tabulated enthalpies (of metal halides, carbonyls and RuO₄), all four methods put the way from the gaseous precursor to the film too far uphill, by a mean 1.6 to 1.9 eV a molecule (47% to 57% of the mean size). Their spread doesn't show this error, and how it's shared among the steps is unknown.", "A random 75 early fragments were searched again, about three times as hard and from another seed. In rev-vdW-DF2 that found a state over 0.1 eV lower (3% of a mean formation energy) in 6 of them, by at most 0.8 eV. The larger ones among them had had about 50 to 65 starts on PET-MAD, where later ones have 112."], "adsorption_energy_eV": {"reaction": "Ta((CH3)3CN)(N(CH3)2)3(g) → Ta((CH3)3CN)(N(CH3)2)3*", "rev-vdW-DF2": -2.58, "r²SCAN+rVV10": -2.8, "optB88-vdW": -2.7, "RPBE": 0.32, "range": "3.12 eV, 149% of their mean size (0.22 eV without RPBE)", "signs": "differ, but only by RPBE's"}, "formation_energy_eV": {"reaction": "Ta(solid) + 10 CH4(g) + 4 NH3(g) → Ta((CH3)3CN)(N(CH3)2)3* + 12.5 H2(g)", "rev-vdW-DF2": 5.18, "r²SCAN+rVV10": 6.07, "optB88-vdW": 4.67, "RPBE": 10.24, "range": "5.57 eV, 85% of their mean size (1.40 eV without RPBE)", "signs": "agree"}, "desorption": {"about": "Whole, by detailed balance with an ideal gas, assuming that every collision sticks with no barrier, on 15 sites a nm². It may react sooner. The adsorbate's atoms vibrate harmonically on a rigid slab, with imaginary modes and those under 50 cm⁻¹ raised to that, which understates the entropy of what is loosely bound.", "°C": [200, 300, 400], "rev-vdW-DF2_zero_point_change_on_adsorbing_eV": 0.12, "free_energy_of_adsorption_at_10_Pa_eV": {"rev-vdW-DF2": [-0.65, -0.27, 0.12], "r²SCAN+rVV10": [-0.88, -0.49, -0.11], "optB88-vdW": [-0.77, -0.39, 0.0]}, "log10_rate_constant_per_s": {"rev-vdW-DF2": [-3.3, 1.2, 4.4], "r²SCAN+rVV10": [-5.8, -0.8, 2.7], "optB88-vdW": [-4.6, 0.2, 3.5], "range": [2.5, 2.0, 1.7]}, "unbound_at_this_structure_or_too_weakly_bound_for_a_rate_in": ["RPBE"]}, "in_rev-vdW-DF2": {"bonded": "Ta to 4 Al and 1 Ta; N to 1 Al (×3)", "bonds_to_the_slab_Å": {"Ta1–Al(s)": [2.88, 3.01, 3.12, 3.33], "Ta1–Ta(s)": [2.96], "N15–Al(s)": [2.03], "N29–Al(s)": [1.99], "N38–Al(s)": [1.97]}, "own_bonds_Å": {"C2–C6": 1.53, "C6–C7": 1.55, "C6–C11": 1.54, "Ta1–N15": 1.93, "C6–N15": 1.5, "Ta1–N20": 2.04, "C16–N20": 1.46, "N20–C21": 1.45, "Ta1–N29": 2.34, "C25–N29": 1.47, "N29–C30": 1.48, "Ta1–N38": 2.3, "C34–N38": 1.47, "N38–C39": 1.47}, "bader_charge_e": -1.5, "bader_charges_e": {"Ta1": 1.74, "C2": 0.03, "C6": 0.35, "C7": 0.0, "C11": 0.01, "N15": -1.43, "C16": 0.33, "N20": -1.13, "C21": 0.34, "C25": 0.3, "N29": -1.34, "C30": 0.29, "C34": 0.31, "N38": -1.35, "C39": 0.3}, "work_function_eV": {"clean": 4.01, "with_it": 3.25}, "d_band_centre_of_the_bonded_atoms_when_clean_eV": 0.47, "largest_move_of_a_slab_atom_Å": 0.26, "wavenumbers_cm-1": "50 57 62 72 81 92 115 119 132 138 158 166 185 193 212 221 232 242 245 246 253 261 264 266 281 287 290 300 327 331 338 345 365 369 379 399 435 453 471 489 501 510 514 556 778 887 892 895 910 920 926 960 1000 1007 1015 1025 1035 1058 1067 1069 1100 1104 1110 1124 1126 1129 1147 1179 1189 1195 1202 1222 1325 1340 1365 1376 1377 1380 1400 1401 1403 1410 1410 1413 1415 1419 1424 1429 1434 1436 1437 1440 1446 1449 1450 1456 1460 1466 1469 2841 2852 2855 2859 2879 2880 2884 2889 2897 2903 2924 2930 2933 2942 2945 2954 2968 2992 3004 3005 3019 3021 3024 3027 3044 3055 3071", "poses_and_their_eV_above_it_on_the_structures_mesh": [["Ta to 4 Al and 1 Ta; N to 1 Al (×3)", 0.0], ["Ta to 2 Al and 1 Ta; N to 1 Al (×2)", 0.5]], "structure_Å": "Ta1 0.00 0.00 1.82; C2 -2.31 -0.04 4.61; H3 -1.54 -0.82 4.75; H4 -1.85 0.94 4.75; H5 -3.08 -0.17 5.39; C6 -2.95 -0.16 3.22; C7 -3.81 -1.45 3.20; H8 -4.15 -1.69 2.18; H9 -3.29 -2.31 3.62; H10 -4.71 -1.28 3.81; C11 -3.95 1.00 3.06; H12 -4.58 1.07 3.96; H13 -3.47 1.97 2.90; H14 -4.65 0.81 2.23; N15 -1.90 -0.15 2.15; C16 1.16 0.33 4.51; H17 0.16 0.77 4.55; H18 1.15 -0.58 5.15; H19 1.86 1.04 4.98; N20 1.56 0.01 3.15; C21 2.98 -0.27 3.13; H22 3.30 -0.65 2.15; H23 3.26 -1.03 3.89; H24 3.57 0.64 3.34; C25 -1.03 3.00 2.68; H26 -0.93 4.10 2.60; H27 -1.93 2.69 2.15; H28 -1.15 2.77 3.75; N29 0.15 2.32 2.12; C30 1.34 2.92 2.77; H31 1.40 3.99 2.52; H32 1.28 2.82 3.86; H33 2.26 2.44 2.42; C34 -1.00 -3.04 2.67; H35 -0.83 -4.12 2.57; H36 -1.94 -2.80 2.18; H37 -1.09 -2.80 3.75; N38 0.11 -2.29 2.06; C39 1.35 -2.83 2.64; H40 1.36 -3.93 2.56; H41 2.24 -2.44 2.14; H42 1.41 -2.58 3.72; Ta(s) 0.17 0.08 -1.13; Al(s) 0.36 2.61 0.16; Al(s) -0.03 -2.47 0.10; Al(s) 2.59 0.93 -0.06; Al(s) -2.31 -0.62 0.23"}, "run_times": ["a search for a fragment's poses with the learned potential PET-MAD (154 atoms): 2,231 s on 16 vCPUs (AMD EPYC).", "relaxations with a learned potential, and not DFT (154 atoms): 40 s on one shared H100.", "rev-vdW-DF2 relaxation of a slab, 3 runs (112 to 154 atoms): 74 to 1,765 s each on 16 vCPUs (AMD EPYC, Intel Xeon).", "rev-vdW-DF2 single point on a slab, with a search for lower electronic states, 2 runs (112 atoms): 42 to 577 s each on 16 vCPUs (AMD EPYC).", "r²SCAN+rVV10 single point on a slab, with a search for lower electronic states, 2 runs (112 to 154 atoms): 248 to 257 s each on 16 vCPUs (AMD EPYC).", "optB88-vdW single point on a slab, with a search for lower electronic states, 2 runs (112 to 154 atoms): 103 to 157 s each on 16 vCPUs (AMD EPYC, Intel Xeon).", "RPBE single point on a slab, with a search for lower electronic states, 2 runs (112 to 154 atoms): 87 to 89 s each on 16 vCPUs (AMD EPYC, Intel Xeon).", "a run of the DFT code that needed more memory (154 atoms): 1,441 s on 16 vCPUs (Intel Xeon).", "rev-vdW-DF2 single point on a slab, with a search for lower electronic states (154 atoms): 599 s on 32 vCPUs (Intel Xeon).", "rev-vdW-DF2 force constants of an adsorbate by finite differences in the DFT code, 7 runs (154 atoms): 1,026 to 2,250 s each on 16 vCPUs (AMD EPYC, Intel Xeon)."]}